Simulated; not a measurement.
{"formula": "SnTa2O6", "space_group": "C2/c", "property": "point defect", "of": {"defect": "interstitial O"}, "method": {"name": "HSE06 supercell at one k-point, with the atoms held where r²SCAN left them after a search in PBEsol, and corrected for its size", "program": "VASP 6.6.1, with our DFT code for the band gap and the permittivities, and pydefect 0.10.1 for the correction", "known_error": "This sort of defect wasn't checked systematically, but donors' levels deeper than 0.1 eV were 0.3 eV from measured ones on average, and anion vacancies' 0.5 eV."}, "notes": ["Charges from +2 to −2 were calculated, in a supercell of 72 atoms whose images lie 10.4 Å apart. There, at one mean-value k-point, away from Γ, VASP relaxed 16 defect structures with PBEsol, and then, with r²SCAN, the best at each charge that the defect held. A relaxation stops, often at its first step in the second functional, once it is predicted to gain under 4 meV more in the first or 8 meV in the second, and that gain is counted. One that runs out of steps may have up to 50 meV left. The size correction (after Kumagai and Oba) uses a static permittivity of 21 to 123 by axis.", "Only its likeliest places were calculated, so a lower one may have been missed. Only the nearest neighbours are listed, so longer bonds may be left out.", "In such a compound of Ta, HSE06's gap may be too wide as well as too narrow, and the levels' depths err with it.", "The remaining notes are on the crystal's structure and ground state.", "The gap in r²SCAN is typically 20 to 30% too narrow, by our tests."], "caution": "Some of these results are doubtful; see the notes after them.", "values": {"host_band_gap_eV": 3.03, "stable_charges": [0, -2], "further_charges_may_be_stable": true, "transition_levels": [{"charges": "0/-2", "above_valence_band_eV": 1.64, "below_conduction_band_eV": 1.39}]}, "structure": {"cell": {"a": 17.264, "b": 4.87, "c": 5.556, "beta": 91.38}, "sites": [["Sn", "4e", 0, 0.2289, 0.25], ["Ta", "8f", 0.1699, 0.2434, 0.6635], ["O", "8f", 0.073, 0.08, 0.5945], ["O", "8f", 0.1442, 0.4594, 0.928], ["O", "8f", 0.2188, 0.062, 0.3515]], "relaxed_in": "r²SCAN", "starting_structure": "a calculated one from the Materials Project"}, "ground_state": {"method": "r²SCAN", "program": "our DFT code", "energy_above_hull_meV_per_atom": 0, "magnetic_order": "none"}, "notes_on_the_results": {"notes": ["VASP then ran HSE06 on four of the defect's structures and on the perfect cell, with the atoms held. Those are the states that were stable in r²SCAN or might become so, and the hybrid hasn't tested any other charge. The valence-band top is the perfect cell's highest level, moved by r²SCAN's step from its k-point to the true top, and the gap of 3.0 eV is HSE06's by our DFT code. These values leave out spin–orbit coupling, which narrows the ground state's gap by 0.05 eV.", "As the Fermi level rises through the gap, the defect's charge goes from 0 to −2. (0/−2) lies 1.64 eV above the valence-band top and 1.39 eV below the conduction-band bottom. It takes more than one electron at once (negative U), and there the charge −1 lies 0.91 eV higher. No positive state was found to be stable in the gap.", "Counting from the valence-band top, the study from r²SCAN's energies, in the same gap, has (0/−2) at 1.58 eV.", "At a charge of −2, it has 1 Ta at 1.93 Å, 1 Sn at 2.13 Å and 1 O at 2.28 Å, and one O atom has moved 1.1 Å away from it. At a charge of 0, it has 2 Sn at 1.89 to 2.24 Å.", "At a charge of +1, r²SCAN's own state would be stable. It is left out, since this method can't put a further hole's energy on the same footing as the trapped first one's, so the defect may well turn positive.", "The remaining notes are on the crystal's structure and ground state.", "The crystal's relaxation began in space group Cc with 18 atoms in the primitive cell, and ended within 0.03 Å of the higher symmetry of space group C2/c."]}, "run_times": {"this_property": ["Our DFT code, r²SCAN single point (18 atoms, 36 k-points): 8 s on 4 vCPUs (AMD EPYC).", "Our DFT code, HSE06 single point with band energies (18 atoms, 36 k-points, bands at 3 k-points): 67 s on 16 vCPUs (AMD EPYC).", "Our DFT code, r²SCAN single point with band energies (18 atoms, 100 k-points, bands at 4 k-points): 13 s on 4 vCPUs (AMD EPYC).", "Our DFT code, r²SCAN DFPT Γ-point phonons, permittivity and Born charges with their ground state (18 atoms, 72 k-points, further k-points of its own for the field's response): 49 s on 16 vCPUs (AMD EPYC).", "pydefect, finite-size charge corrections, 29 runs: 2 to 5 s each on 4 vCPUs (AMD EPYC), summing to 86 s.", "Its runs, timed or not, include those on the perfect crystal, and the semilocal search for the defect's structures."]}}